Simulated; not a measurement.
{"formula": "Ba3WN4", "space_group": "Pmn2_1", "property": "relaxed structure and formation energy", "method": {"name": "r²SCAN", "program": "dft", "known_error": "On compounds other than oxides and halides in our tests, it missed measured formation enthalpies by 0.06 eV per atom and volumes by 1.6% on average. Its competing phases and elements may have used any of our builds. Put on one zero, their energies agreed within 0.13 meV per atom in nine of ten, but about one magnetic run in fifty ended in another state."}, "notes": ["A learned potential took the relaxation's first steps, and DFT finished it. No distortion of lower symmetry was looked for, except any that an order of spins or orbitals brings, so the crystal may be unstable against one.", "The values with spin–orbit coupling rest on a further run, with no atom moved. All the others leave it out.", "The hull is built from a list of measured and predicted phases of these elements, in the same method. Most of those were relaxed by a learned potential and then loosely by DFT, which in a few left the potential's cell as it was.", "In our tests the cohesive energies of 22 transition metals missed by 0.4 eV per atom on average, and a compound carries its elements' errors in proportion.", "A label such as Ba1 counts that element's sites, in the structure's order.", "The formation energy is relative to bcc Ba, bcc W and N₂ molecules.", "The gap in r²SCAN is typically 20 to 30% too narrow, by our tests."], "structure": {"cell": {"a": 8.183, "b": 7.237, "c": 6.039}, "sites": [["Ba", "2a", 0, 0.1345, 0], ["Ba", "4b", 0.2407, 0.325, 0.4982], ["W", "2a", 0, 0.8176, 0.4702], ["N", "2a", 0, 0.07, 0.5475], ["N", "2a", 0, 0.8111, 0.1608], ["N", "4b", 0.1936, 0.6962, 0.5581]], "relaxed_in": "r²SCAN", "before_relaxation": {"source": "a calculated one from the Alexandria database", "space_group": "Pmn2_1", "cell": {"a": 8.277, "b": 7.246, "c": 6.155}, "sites": [["Ba", "2a", 0, 0.137, 0], ["Ba", "4b", 0.2425, 0.3242, 0.4981], ["W", "2a", 0, 0.8186, 0.4739], ["N", "2a", 0, 0.0728, 0.5538], ["N", "2a", 0, 0.8128, 0.1671], ["N", "4b", 0.1932, 0.6962, 0.5625]]}}, "values": {"formation_energy_eV_per_atom": -1.055, "energy_above_hull_meV_per_atom": 84, "cohesive_energy_eV_per_atom": 5.21, "band_gap_eV": 1.89, "gap_is_direct": false, "least_direct_gap_eV": 2.02, "density_g_per_cm3": 6.05, "volume_Å3_per_atom": 22.35, "magnetic_order": "none", "formation_energy_with_spin_orbit_eV_per_atom": -1.05, "band_gap_with_spin_orbit_eV": 1.89, "least_direct_gap_with_spin_orbit_eV": 2.02, "dimensions_of_bonding": 3, "is_polar": true, "nearest_neighbours_Å": {"W–N": 1.87, "Ba–N": 2.53}, "neighbours": {"Ba1": "5 N (4 at 2.53 to 2.81 and 1 at 3.34 Å) [distorted BaN₅ trigonal bipyramid]", "Ba2": "5 N (4 at 2.54 to 2.74 and 1 at 3.43 Å)", "W": "4 N (1 at 1.87 and 3 at 1.89 Å) [WN₄ tetrahedron, angles 106 to 114°]", "N1": "1 W at 1.89 Å and 4 Ba (2 at 2.72, 1 at 2.77 and 1 at 3.34 Å)", "N2": "1 W at 1.87 Å and 3 Ba (1 at 2.53 and 2 at 2.54 Å)", "N3": "1 W at 1.89 Å and 4 Ba (3 at 2.72 to 2.81 and 1 at 3.43 Å)"}, "shortest_distances_of_other_pairs_Å": {"Ba–W": 3.65, "Ba–Ba": 3.85}, "lowest_mixture_of_other_formulas": [{"formula": "Ba5WN5", "space_group": "C2/m", "share_of_atoms": 0.625, "formation_energy_eV_per_atom": -0.988, "structure_is_by_analogy": true}, {"formula": "Ba2W2N5", "space_group": "C2/m", "share_of_atoms": 0.307, "formation_energy_eV_per_atom": -0.921, "structure_is_from": "Alexandria"}, {"formula": "BaN2", "space_group": "C2/c", "share_of_atoms": 0.068, "formation_energy_eV_per_atom": -0.68, "structure_is_from": "the Materials Project"}], "energy_above_that_mixture_meV_per_atom": -109}, "notes_on_the_results": {"notes": ["Through its 5 N, each Ba shares edges with 4 Ba and 1 W, and corners with 6 Ba (Ba–N–Ba 93 to 162°) and 3 W. Through its 4 N, W shares edges with 3 Ba, and corners with 9 Ba.", "The crystal lies 84 meV per atom above another structure of this formula, one from the Materials Project in space group Pbca. That structure has a formation energy of −1.139 eV per atom and 21.7 Å³ per atom, and is listed with 64 atoms in its primitive cell. On its own mesh of k-points, that structure's gap is 2.3 eV in r²SCAN. The Materials Project or the COD lists a sample in that space group.", "No moments survive from a start with parallel spins.", "The band gap is indirect, from the zone-boundary point k = (0, 0.5, 0) to Γ. The least direct gap lies at the zone-boundary point k = (0, 0.5, 0). Here k is in the reciprocal axes of the conventional cell."]}, "run_times": {"relaxation_and_ground_state": ["The learned potential PET-MAD, first guess at the structure, which DFT may not use (16 atoms): 16 s on 4 vCPUs (AMD EPYC).", "r²SCAN single point, 3 runs (16 atoms): from 15 s (24 k-points) to 36 s (120 k-points) on 4 vCPUs (Intel Xeon), summing to 85 s.", "r²SCAN relaxation (16 atoms, 36 k-points, 7 steps): 43 s on 4 vCPUs (Intel Xeon).", "r²SCAN single point with band energies (16 atoms, 36 k-points, bands at 56 k-points): 9 s on 16 vCPUs (AMD EPYC).", "r²SCAN single point with band energies (16 atoms, 36 k-points, bands at 8 k-points): 21 s on 4 vCPUs (Intel Xeon).", "r²SCAN+SOC single point with band energies (16 atoms, 24 k-points, bands at 13 k-points): 29 s on 16 vCPUs (Intel Xeon).", "Together these used 21 vCPU-minutes."]}}